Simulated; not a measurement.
{"formula": "YNi4Ag", "space_group": "F-43m", "property": "optical response and colour of a metal", "method": {"name": "r²SCAN", "program": "dft", "known_error": "In our tests on 21 metals, its reflectance near 633 nm missed the measured one by 4 percentage points in the median, but by 19 to 28 in copper, TiN and AuAl₂, and in an earlier test by 38 in VN."}, "notes": ["The spectrum is that of independent particles, without local fields or spin–orbit coupling. The free electrons' damping isn't calculated, but taken as 0.1 eV. The transitions between bands are smeared by 0.1 eV, and their lifetimes, which would smooth peaks and dips, are left out.", "A reflectance is a flat surface's at normal incidence, and the colour is that of its mirror reflection in daylight. They and ε are means over polarisations. The film is free-standing and has that mean ε, and the sunlight is AM1.5G. The sphere is far smaller than the wavelength, and a value for a range is a mean over photon energy.", "These are the figures of the magnetic order that is given, and can change much with that order. The plasma energy and colour can be far off if the moments are false.", "The lowest plasmon is taken as the first energy at which ε₁ rises through zero with an ε₂ under 2, or under 5 if that zero is sharp. The strongest peak of energy loss can lie far higher. Over 8 eV ε₁ often grazes zero, so the plasmon can be many eV wide, and another zero could have counted. Its energy hasn't been tested against measurement."], "caution": "The crystal's structure or ground state is in some doubt; see the notes after the results.", "values": {"unscreened_plasma_energy_of_free_electrons_eV": 3.13, "lowest_plasmon_eV": 10.18, "interband_onset_eV": null, "reflectance_percent": {"450 nm": 51, "550 nm": 64, "633 nm": 66, "650 nm": 66}, "permittivity_at_633_nm": {"ε1": -11, "ε2": 23}, "interband_ε2": {"0.5 eV": 83, "0.75 eV": 54, "1 eV": 48, "1.25 eV": 37, "1.5 eV": 34, "2 eV": 22, "3 eV": 9.2, "5 eV": 6.5}, "plasmonic_quality_−ε1/ε2_at_633_nm": 0.46, "colour_CIELAB": {"L*": 84, "a*": -2, "b*": 11, "C*": 11}, "sunlight_absorbed_by_an_opaque_piece_percent": 37, "daylight_through_a_10_nm_film_percent": 25, "absorption_of_a_small_sphere_in_water_um2_per_um3": {"400 to 700 nm": 20, "700 to 1350 nm": 4.0}, "mean_interband_ε2_from_800_to_2500_nm": 48}, "structure": {"cell": {"a": 6.927}, "sites": [["Y", "4a", 0, 0, 0], ["Ni", "16e", 0.6242, 0.6242, 0.6242], ["Ag", "4c", 0.25, 0.25, 0.25]], "relaxed_in": "r²SCAN", "starting_structure": "a calculated one from the Open Quantum Materials Database"}, "ground_state": {"method": "r²SCAN", "program": "dft", "energy_above_hull_meV_per_atom": 27, "magnetic_order": "ferromagnetic"}, "notes_on_the_results": {"notes": ["The mean ε₁ first rises through zero at 0.89 eV, but with an ε₂ of 48 that is too damped to count as a plasmon. The lowest zero that is sharp, or has little loss, is the plasmon at 10.18 eV.", "The mean ε₂ of the transitions between bands is already over 1 at 0.3 eV, the lowest energy that is looked at, so no onset is given. A clear window, in which it stays under 1 just above the plasmon, is looked for only where the plasmon lies under 5 eV.", "Between 0.5 and 5 eV, a small sphere of it in water absorbs with its most prominent peak at 4.80 eV, where its cross-section for each volume is 71 μm² per μm³ and ε is −1.1 + 6.3i. The sphere's plasmon needs ε₁ near −3.5 and a small ε₂.", "The remaining notes are on the crystal's structure and ground state.", "DFT often gives a metal weak moments that the real one lacks, so this one's may not be real."]}, "run_times": {"this_property": ["r²SCAN single point with independent-particle optics (6 atoms, 10×10×10 k-mesh, 104 bands, k·p interpolation between the k-points, spin-polarised): 91 s on 4 vCPUs (AMD EPYC)."]}}